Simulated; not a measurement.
{"molecule": "AlHFCl", "what": "The cross section and rate for the ionisation of chlorofluorohydridoaluminium by electrons, with its polarisability, in the gas", "formula": "HAlClF", "about": "Each species is calculated as one molecule in vacuum, in its lowest form found. Molecules are chosen to fill series, and some have never been made.", "series": ["The ions of MHFCl, in the gas"], "method": {"structure": "The lowest form found of the neutral, a singlet, from starts that the learned potential OrbMol-v2 proposed. It was relaxed in ωB97X-D3(BJ), in PySCF.", "cross_section": "The binary-encounter-Bethe (BEB) model of Kim and Rudd (Phys. Rev. A 50, 3954), a formula with no fitted constant, on the binding and kinetic energies of Hartree–Fock orbitals from PySCF 2.15.1. Those are in def2-TZVP. The level with the largest share (96%) of the orbital that ωB97X-D3(BJ)'s ion lacks is moved to ωB97M-V's vertical ionisation energy, as is any that lies above that, and the others keep Hartree–Fock's energies, which are often too deep. The rates depend strongly on those levels, so they're rougher than the peak. It's the total over all the ions that a collision gives, but leaves out excitation followed by autoionisation. Orbitals of like energies are listed together. Atoms beyond Ne have that basis uncontracted, and SBKJC core potentials, after Huo and Kim (Chem. Phys. Lett. 319, 576). Ionisation from those cores is left out.", "on_G₀W₀'s_levels": "The same sum, on ωB97X-D3(BJ)'s orbitals in that basis, with their binding energies from PySCF's G₀W₀ (density-fitted, by analytic continuation), and with no level moved. Each estimates a band of the photoelectron spectrum, without spin–orbit coupling, though beyond about 20 eV a real band often breaks up into satellites. Levels that DFT puts deeper than 40 eV only keep DFT's energies, and are marked so. A level's make-up is Löwdin's, in the free atoms' orbitals.", "dipole_and_polarisability": "ωB97M-V without its VV10 term, in PySCF, with all electrons in x2c-TZVPPall and diffuse functions. The polarisability is the electronic part alone, from the dipole in small static fields."}, "checks_against_measurements": ["On 13 measured peak cross sections of main-group molecules (etchants, CO2 and halides of Si, Ga, Ge and Sn), BEB on Hartree–Fock's levels is off by a mean of 1.54 Å² (20.6%), and it misses the limits that were set beforehand (20% in values, 50% in their differences, and 85% of those with the right sign). Its mean signed error is -9.8%, and its largest is 3.71 Å². Its differences between related molecules are 38% off, and 10 of the 11 that are clearly not zero have the right sign. On those 13, BEB on G₀W₀'s levels is off by 22.7%, and misses the limits too. On 7 more (alcohols, oxides of nitrogen and C2H2), which are too few to judge, the two are off by 12.5% and 20.6%, or 16.1% and 19.5% with a rough value for SiMe4.", "The rates, and the cross sections away from the peak, aren't checked.", "On 240 measured photoelectron bands up to 20 eV, of 50 small closed-shell molecules with no metal (matched in order), G₀W₀ is off by a mean of 0.24 eV (1.6%) and at most 1.0 eV, which passes the limit of 3% that was set beforehand. On 58 measured first bands of closed shells, many with heavy atoms, G₀W₀ is off by a mean of 0.15 eV (1.3%) and at most 0.5 eV, which passes the limit of 3% that was set beforehand. Radicals' aren't checked.", "On 16 measured polarisabilities (of hydrides, halides, three metallocenes and OsO4), ωB97M-V is off by a mean of 0.31 Å³ (3.6%), which passes the limit of 6% that was set beforehand, as do its trends. It had no case like this one, so this counts as unchecked."], "vertical_ionisation_energy_eV": {"ωB97M-V": 12.18, "PBE0-D3(BJ)": 11.95, "r²SCAN-D4": 11.78, "B2GP-PLYP-D3(BJ)": 12.24, "CCSD(T)": 12.32}, "Hartree–Fock_orbitals_[binding_eV,kinetic_eV,electrons]": [[12.8, 21.4, 2, "moved to the ionisation energy"], [13.1, 22.1, 2], [13.5, 20.5, 2], [15.4, 23.4, 2], [17.3, 78.8, 4], [18.9, 72.6, 2], [29.7, 14.3, 2], [42.2, 103.9, 2], [714.7, 1013.4, 2]], "BEB_cross_section_Å²": {"15 eV": 0.557, "20 eV": 2.1, "30 eV": 4.4, "50 eV": 6.27, "70 eV": 6.71, "100 eV": 6.57, "200 eV": 5.28, "500 eV": 3.14, "1000 eV": 1.91}, "its_peak": {"eV": 76, "Å²": 6.73}, "BEB_rate_coefficient_for_Maxwellian_electrons_m³_per_s": {"kT = 2 eV": {"value": 7.3e-17, "with_the_methods'_highest_and_lowest_ionisation_energies": [7e-17, 8.3e-17]}, "kT = 3 eV": {"value": 8.4e-16, "with_the_methods'_highest_and_lowest_ionisation_energies": [8.2e-16, 9.2e-16]}, "kT = 5 eV": {"value": 7e-15, "with_the_methods'_highest_and_lowest_ionisation_energies": [6.9e-15, 7.4e-15]}, "kT = 10 eV": {"value": 4.2e-14, "with_the_methods'_highest_and_lowest_ionisation_energies": [4.2e-14, 4.4e-14]}}, "on_G₀W₀'s_levels": {"G₀W₀_levels_[binding_eV,kinetic_eV,electrons,make-up]": [[12.4, 22.6, 2, "75% Cl 3p"], [12.7, 22.9, 2, "93% Cl 3p"], [13.0, 26.1, 2, "44% Cl 3p, 28% H 1s"], [14.8, 34.4, 2, "49% Cl 3p, 23% F 2p"], [15.5, 75.9, 4, "90% F 2p"], [17.1, 62.0, 2, "70% F 2p"], [25.4, 14.4, 2, "85% Cl 3s"], [36.6, 104.6, 2, "89% F 2s"], [673.1, 1012.9, 2, "100% F 1s", "DFT's"]], "BEB_cross_section_Å²": {"15 eV": 0.61, "20 eV": 2.34, "30 eV": 4.77, "50 eV": 6.77, "70 eV": 7.23, "100 eV": 7.09, "200 eV": 5.69, "500 eV": 3.38, "1000 eV": 2.06}, "its_peak": {"eV": 76, "Å²": 7.25}, "BEB_rate_coefficient_for_Maxwellian_electrons_m³_per_s": {"kT = 2 eV": 8e-17, "kT = 3 eV": 9.3e-16, "kT = 5 eV": 7.7e-15, "kT = 10 eV": 4.6e-14}, "agreement": "Its first level, at 12.40 eV, is 2% above ωB97M-V's vertical ionisation energy. Its peak is 8% above that on Hartree–Fock's levels, and its rate at kT = 3 eV is 11% above theirs."}, "in_ωB97M-V": {"dipole_moment_D": 1.27, "mean_polarisability_Å³": 5.71}, "atoms_in_ωB97X-D3(BJ)_Å": "Al 0.000 0.000 0.000; H 0.363 -1.512 0.100; F -1.468 0.455 -0.590; Cl 1.309 1.501 0.593", "run_times": ["ωB97X-D3(BJ) relaxations of a neutral species, with its vibrations, and its single points in four functionals and with spin–orbit coupling, and its ions at that structure, its Hartree–Fock orbitals and its dipole in small fields, in PySCF (4 atoms): 121 s on 4 vCPUs (Intel Xeon).", "ωB97X-D3(BJ) single points of a neutral and its cation, with the neutral's Hartree–Fock orbitals and G0W0 levels, in PySCF (4 atoms): 19 s on 4 vCPUs (AMD EPYC)."]}